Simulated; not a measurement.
{"material": "amorphous Ta₇₅Zn₁₉Ti₆ oxide", "family": "optical oxide films and glasses", "design": {"base": "Ta", "second": "Zn", "second_percent": 19, "third": "Ti", "third_percent": 6, "fourth": null, "fourth_percent": 0}, "nominal_atomic_percent": {"O": 68.6, "Ta": 23.55, "Ti": 1.88, "Zn": 5.97}, "method": "One cell of this glass, which learned potentials quenched from the melt and DFT then relaxed. One cell's values scatter about the glass's. Springs kept the hot anions from pairing. So fast a quench leaves more disorder than a real glass has, and the composition may really crystallise or unmix. VASP then calculated the cells in r²SCAN+rVV10 at one k-point, without spin. A cell counts as relaxed if no force is over 0.15 eV/Å. A learned potential proposes how the ions follow a strain or a field, and directions in which it slides are pinned. That can leave one cell's modulus a fifth too high. The moduli are Voigt's averages, an upper bound. Neighbours are counted within 1.32 times the cation's usual distance to its three nearest anions, and their means are over the cations. The mean bond length averages each kind of bond's median. The formation energy is from the elements' crystals and molecules, whose runs had their own cutoff and k-meshes, with no correction. The electrons' responses are plain r²SCAN's. The spectrum is of independent electrons on a finer mesh, with the empty bands raised by HSE06's shift. Tauc's line is fitted where α is 30,000 to 200,000 per cm, and no gap is given where it ends well below the cells' lowest transitions. The index is at 633 nm, from ε∞ in a finite field, with that spectrum's dispersion.", "check_against_measurements": {"summary": "Against measurements on dense films and bulk glasses of oxides and oxynitrides, this method's mean error, and its root-mean-square error in a change, were: density 1% low and 5% (45 cases); Young's modulus 18% low and 21% (29 cases); index 1% high and 3% (34 cases); dielectric constant κ 3% low and 37% (76 cases); Tauc gap 13% low and 23% (31 cases, and 1 with no value). Over amorphous materials of all sorts, they were 1% high and 2% for 50 bond lengths, and 1% high and 13% for 53 coordination numbers. No formation energy or thermal conductivity was compared.", "properties": {"density": {"bar": "met", "least_change_taken_as_resolved": "12%"}, "Young's modulus": {"bar": "missed, with an error in a change of 21% (23% among films), against a bar of 11% and 64% for predicting no change", "least_change_taken_as_resolved": "26%"}, "refractive index": {"bar": "missed, with an error in a change of 4.1% among films, against a bar of 3.5% and 19% for predicting no change", "least_change_taken_as_resolved": "7%"}, "dielectric constant κ": {"bar": "missed, with an error in a change of 37% (45% among films), against a bar of 15% and 90% for predicting no change", "least_change_taken_as_resolved": "57%"}, "Tauc gap": {"bar": "missed, with an error in a change of 23%, against a bar of 9% and 39% for predicting no change", "least_change_taken_as_resolved": "26%"}, "mean bond length": {"bar": "missed, with an error in a change of 2.7% among films, against a bar of 2% and 22% for predicting no change", "least_change_taken_as_resolved": "4%"}, "mean coordination number": {"bar": "missed, with an error in a change of 13% (15% among films), against a bar of 10% and 69% for predicting no change", "least_change_taken_as_resolved": "17%"}}}, "atoms_in_the_cell": {"O": 70, "Ta": 24, "Ti": 2, "Zn": 6}, "density_g_per_cm3": 6.926, "youngs_modulus_gpa": 96.697, "mean_coordination": 5.531, "mean_bond_length_angstrom": 1.976, "formation_energy_ev_per_atom": -2.878, "static_dielectric_constant": 19.141, "refractive_index": 2.057, "tauc_gap_ev": 4.485, "bulk_modulus_gpa": 75.913, "shear_modulus_gpa": 37.546, "electronic_dielectric_constant": 4.066, "hse06_gap_between_levels_at_gamma_ev": 4.657, "failures": [], "structure_from_the_learned_potential": {"cubic_cell_side_angstrom": 11.323, "positions_angstrom": {"O": [[0.884, 1.347, 2.125], [3.512, 1.737, 8.376], [4.085, 2.422, 5.406], [8.222, 0.515, 9.973], [8.337, 10.402, 4.831], [4.083, 10.752, 9.824], [3.658, 1.95, 11.268], [10.466, 10.848, 6.789], [3.649, 8.827, 1.602], [10.739, 5.378, 11.084], [9.185, 8.366, 6.427], [10.299, 10.202, 9.521], [2.118, 10.75, 0.537], [1.334, 8.607, 10.378], [8.417, 4.741, 4.514], [6.357, 2.573, 3.718], [9.35, 5.499, 8.75], [8.32, 9.671, 1.299], [6.167, 8.902, 3.094], [4.827, 4.05, 7.892], [9.189, 7.648, 10.772], [5.509, 4.578, 2.441], [9.46, 8.504, 3.546], [1.552, 6.325, 9.256], [5.699, 3.786, 10.845], [7.03, 8.344, 8.897], [10.893, 10.938, 3.717], [6.24, 9.052, 5.965], [9.387, 2.406, 4.693], [5.991, 4.202, 5.527], [6.674, 6.49, 6.791], [2.951, 4.244, 9.946], [4.042, 5.343, 5.064], [7.355, 0.186, 2.878], [0.814, 8.763, 2.236], [1.488, 0.046, 9.035], [6.72, 1.869, 0.871], [8.571, 3.386, 9.987], [4.889, 11.052, 1.586], [5.061, 11.163, 7.252], [2.889, 4.223, 3.061], [1.439, 1.765, 4.691], [6.981, 6.018, 10.234], [5.398, 6.717, 0.654], [1.314, 3.7, 0.798], [8.203, 3.547, 7.036], [0.333, 8.71, 5.018], [0.069, 3.893, 3.455], [5.978, 1.964, 9.105], [4.018, 1.97, 2.915], [2.713, 11.309, 6.264], [3.853, 8.124, 10.356], [1.652, 6.523, 3.595], [10.932, 6.128, 2.233], [4.81, 6.668, 8.712], [7.796, 10.52, 7.47], [10.761, 4.061, 6.573], [9.787, 1.74, 8.183], [1.899, 6.065, 0.745], [8.109, 5.147, 0.975], [10.931, 10.606, 0.663], [5.964, 9.239, 11.149], [2.771, 9.157, 7.981], [10.674, 6.319, 4.932], [6.818, 1.453, 6.093], [3.253, 6.609, 6.962], [5.058, 11.156, 4.352], [0.171, 3.741, 9.223], [3.702, 8.454, 4.499], [2.598, 10.813, 3.317]], "Ta": [[1.136, 4.826, 10.468], [4.323, 9.559, 3.256], [1.327, 5.018, 2.31], [5.003, 5.523, 6.82], [6.257, 5.083, 0.784], [5.882, 1.173, 2.423], [4.179, 2.879, 9.811], [7.677, 3.052, 5.3], [9.305, 11.29, 8.306], [3.015, 0.943, 4.694], [8.989, 5.883, 10.614], [5.805, 7.563, 10.21], [3.205, 11.105, 8.14], [9.818, 3.726, 8.212], [2.945, 7.463, 8.735], [7.88, 9.647, 3.03], [11.194, 7.526, 3.432], [7.433, 8.212, 7.07], [10.242, 4.552, 4.826], [0.822, 10.809, 2.229], [0.849, 10.344, 10.477], [4.613, 3.78, 3.986], [7.318, 2.078, 10.376], [10.13, 9.755, 5.315]], "Ti": [[6.336, 10.964, 6.067], [4.336, 9.955, 0.115]], "Zn": [[2.785, 6.892, 5.06], [11.047, 1.769, 3.833], [5.177, 2.168, 7.102], [2.508, 2.2, 1.457], [9.317, 9.513, 11.105], [2.081, 7.93, 0.86]]}}, "structure_relaxed_by_dft": {"cubic_cell_side_angstrom": 11.257, "positions_angstrom": {"O": [[0.87, 1.333, 2.073], [3.472, 1.748, 8.315], [4.045, 2.427, 5.389], [8.194, 0.503, 9.943], [8.296, 10.332, 4.838], [4.038, 10.689, 9.749], [3.653, 1.902, 11.186], [10.429, 10.809, 6.762], [3.631, 8.751, 1.618], [10.663, 5.223, 11.064], [9.178, 8.311, 6.425], [10.248, 10.103, 9.434], [2.122, 10.619, 0.504], [1.346, 8.529, 10.171], [8.379, 4.782, 4.496], [6.316, 2.564, 3.725], [9.327, 5.5, 8.692], [8.265, 9.525, 1.302], [6.127, 8.796, 3.109], [4.798, 4.04, 7.867], [9.236, 7.598, 10.726], [5.47, 4.554, 2.442], [9.413, 8.415, 3.574], [1.455, 6.242, 9.147], [5.711, 3.731, 10.793], [7.002, 8.282, 8.873], [10.795, 10.865, 3.673], [6.202, 9.01, 5.931], [9.316, 2.43, 4.643], [5.942, 4.219, 5.497], [6.614, 6.474, 6.767], [2.988, 4.264, 9.934], [3.993, 5.357, 5.046], [7.355, 0.156, 2.865], [0.776, 8.698, 2.165], [1.45, 0.078, 8.937], [6.718, 1.856, 0.916], [8.539, 3.39, 9.942], [4.852, 10.992, 1.584], [5.037, 11.125, 7.2], [2.85, 4.175, 3.061], [1.39, 1.761, 4.658], [6.952, 5.982, 10.196], [5.332, 6.677, 0.663], [1.34, 3.648, 0.778], [8.125, 3.571, 7.023], [0.398, 8.675, 4.982], [0.086, 3.837, 3.406], [5.969, 1.943, 9.041], [3.981, 1.952, 2.904], [2.688, 11.231, 6.188], [3.786, 8.089, 10.33], [1.688, 6.519, 3.495], [10.823, 6.05, 2.257], [4.725, 6.664, 8.673], [7.734, 10.433, 7.436], [10.713, 4.009, 6.514], [9.699, 1.738, 8.132], [1.846, 6.031, 0.696], [8.084, 5.14, 1.023], [10.873, 10.564, 0.614], [5.909, 9.199, 11.085], [2.757, 9.127, 7.894], [10.731, 6.278, 4.959], [6.816, 1.459, 6.056], [3.164, 6.576, 6.947], [5.051, 11.128, 4.303], [0.195, 3.649, 9.137], [3.656, 8.435, 4.532], [2.574, 10.749, 3.278]], "Ta": [[1.131, 4.76, 10.363], [4.298, 9.493, 3.256], [1.305, 4.973, 2.263], [4.934, 5.535, 6.811], [6.24, 5.059, 0.792], [5.861, 1.146, 2.46], [4.178, 2.864, 9.743], [7.618, 3.096, 5.269], [9.238, 11.223, 8.269], [2.979, 0.962, 4.633], [8.962, 5.839, 10.573], [5.742, 7.521, 10.171], [3.191, 11.061, 8.052], [9.757, 3.717, 8.151], [2.839, 7.454, 8.713], [7.836, 9.547, 3.04], [11.153, 7.474, 3.421], [7.411, 8.18, 7.049], [10.21, 4.53, 4.772], [0.814, 10.734, 2.192], [0.845, 10.274, 10.347], [4.564, 3.791, 3.989], [7.284, 2.081, 10.347], [10.103, 9.693, 5.307]], "Ti": [[6.325, 10.906, 6.021], [4.279, 9.927, 0.124]], "Zn": [[2.696, 6.882, 5.064], [10.935, 1.737, 3.79], [5.173, 2.174, 7.06], [2.52, 2.18, 1.445], [9.272, 9.472, 11.041], [2.083, 7.887, 0.809]]}}, "run_times": ["melt and quench on the learned potential PET-MAD-S 1.6 (with VASP's single points, to correct its pressure), 6 runs (102 atoms): 6,318 to 8,492 s each on 4 vCPUs (AMD EPYC).", "r²SCAN+rVV10 relaxation in VASP, 6 runs (102 atoms): 814 to 3,129 s each on 16 vCPUs (AMD EPYC, Intel Xeon).", "r²SCAN response to a field in VASP, 4 runs (102 atoms): 1,571 to 3,967 s each on 16 vCPUs (AMD EPYC).", "r²SCAN response to a field in VASP (again, by damped steps, as the Born charges had missed their sum rule) (102 atoms): 3,952 s on 16 vCPUs (AMD EPYC).", "r²SCAN+rVV10 force constants in VASP, 4 runs (102 atoms): 862 to 1,753 s each on 16 vCPUs (AMD EPYC, Intel Xeon).", "r²SCAN+rVV10 elastic constants in VASP, 6 runs (102 atoms): 1,440 to 3,256 s each on 16 vCPUs (AMD EPYC, Intel Xeon).", "HSE06 levels in VASP, 4 runs (102 atoms): 221 to 235 s each on 16 vCPUs (AMD EPYC, Intel Xeon).", "r²SCAN optical spectrum in VASP, 4 runs (102 atoms): 568 to 1,277 s each on 16 vCPUs (AMD EPYC, Intel Xeon)."]}